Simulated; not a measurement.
{"formula": "Sr3Au3Zn2", "space_group": "Cmcm", "property": "relaxed structure and formation energy", "method": {"name": "r²SCAN", "program": "dft", "known_error": "On alloys and other crystals with few anions or none in our tests, it missed measured formation enthalpies by 0.05 eV per atom and volumes by 1.5% on average. Its competing phases and elements may have used any of our builds. Put on one zero, their energies agreed within 0.13 meV per atom in nine of ten, but about one magnetic run in fifty ended in another state."}, "notes": ["A learned potential took the relaxation's first steps, and DFT finished it. No distortion of lower symmetry was looked for, except any that an order of spins or orbitals brings, so the crystal may be unstable against one.", "The values with spin–orbit coupling rest on a further run, with no atom moved. All the others leave it out.", "The hull is built from a list of measured and predicted phases of these elements, in the same method. Most of those were relaxed by a learned potential and then loosely by DFT, which in a few left the potential's cell as it was.", "In our tests the cohesive energies of 22 transition metals missed by 0.4 eV per atom on average, and a compound carries its elements' errors in proportion.", "The states at the Fermi level are averaged over about 0.1 eV.", "A label such as Sr1 counts that element's sites, in the structure's order.", "The formation energy is relative to fcc Sr (ferromagnetic in r²SCAN, unlike the real metal; the moments lower that metal by about 8 meV per Sr atom), fcc Au and hcp Zn.", "Our list of phases has no other structure of this formula, so none was compared."], "structure": {"cell": {"a": 4.592, "b": 11.318, "c": 15.583}, "sites": [["Sr", "4c", 0, 0.1231, 0.25], ["Sr", "8f", 0, 0.4108, 0.1044], ["Au", "4c", 0, 0.8224, 0.25], ["Au", "8f", 0, 0.1216, 0.0416], ["Zn", "8f", 0, 0.2902, 0.5954]], "relaxed_in": "r²SCAN", "before_relaxation": {"source": "a calculated one from the Alexandria database", "space_group": "Cmcm", "cell": {"a": 4.643, "b": 11.393, "c": 15.752}, "sites": [["Sr", "4c", 0, 0.1252, 0.25], ["Sr", "8f", 0, 0.4115, 0.1045], ["Au", "4c", 0, 0.826, 0.25], ["Au", "8f", 0, 0.1198, 0.0424], ["Zn", "8f", 0, 0.2905, 0.5958]]}}, "values": {"formation_energy_eV_per_atom": -0.653, "energy_above_hull_meV_per_atom": 15, "cohesive_energy_eV_per_atom": 2.98, "band_gap_eV": 0.0, "states_at_fermi_level_per_eV_per_atom": 0.54, "unenhanced_sommerfeld_coefficient_mJ_per_K2_per_mol_of_atoms": 1.28, "density_g_per_cm3": 8.08, "volume_Å3_per_atom": 25.31, "magnetic_order": "none", "formation_energy_with_spin_orbit_eV_per_atom": -0.661, "band_gap_with_spin_orbit_eV": 0.0, "states_at_fermi_level_with_spin_orbit_per_eV_per_atom": 0.51, "dimensions_of_bonding": 3, "is_polar": false, "nearest_neighbours_Å": {"Au–Zn": 2.64, "Sr–Au": 3.22, "Sr–Zn": 3.24}, "neighbours": {"Sr1": "5 Au (2 at 3.22, 2 at 3.25 and 1 at 3.40 Å), 4 Zn at 3.47 Å and 6 Sr (2 at 3.97 and 4 at 4.02 Å)", "Sr2": "4 Zn (2 at 3.24, 1 at 3.39 and 1 at 3.40 Å), 7 Au at 3.25 to 3.45 Å and 4 Sr (1 at 3.83, 1 at 3.97 and 2 at 4.02 Å)", "Au1": "2 Zn at 2.73 Å (124° apart) and 7 Sr (2 at 3.22, 4 at 3.38 and 1 at 3.40 Å)", "Au2": "3 Zn (2 at 2.64 and 1 at 2.86 Å), 1 Au at 3.04 Å and 6 Sr (3 at 3.25, 1 at 3.42 and 2 at 3.45 Å)", "Zn": "4 Au (2 at 2.64, 1 at 2.73 and 1 at 2.86 Å) and 6 Sr at 3.24 to 3.47 Å"}, "shortest_distances_of_other_pairs_Å": {"Zn–Zn": 3.86}, "lowest_mixture_of_other_formulas": [{"formula": "SrAuZn", "space_group": "P-6m2", "share_of_atoms": 0.75, "formation_energy_eV_per_atom": -0.617, "structure_is_from": "Alexandria"}, {"formula": "SrAu", "space_group": "P2_1/m", "share_of_atoms": 0.25, "formation_energy_eV_per_atom": -0.822, "structure_is_from": "the Materials Project"}], "energy_above_that_mixture_meV_per_atom": 15}, "notes_on_the_results": {"notes": ["The relaxed crystal is itself among the listed phases, one from Alexandria.", "No lower state came from starting with parallel spins."]}, "run_times": {"relaxation_and_ground_state": ["The learned potential PET-MAD, first guess at the structure, which DFT may not use (16 atoms): 11 s on 4 vCPUs (Intel Xeon).", "r²SCAN single point, 2 runs (16 atoms): 24 s (96 k-points, light settings) and 44 s (24 k-points, spin-polarised) on 4 vCPUs (AMD EPYC).", "r²SCAN single point, 3 runs (16 atoms): from 18 s to 19 s (both of those: 96 k-points, spin-polarised, light settings) on 16 vCPUs (AMD EPYC), summing to 55 s.", "r²SCAN relaxation (16 atoms, 120 k-points, 4 steps): 18 s on 16 vCPUs (AMD EPYC).", "r²SCAN single point with band energies (16 atoms, 120 k-points, bands at 112 k-points): 27 s on 16 vCPUs (AMD EPYC).", "r²SCAN single point with density of states (16 atoms, 54 k-points, 432-point k-mesh for the density of states): 18 s on 16 vCPUs (AMD EPYC).", "r²SCAN+SOC single point with density of states (16 atoms, 54 k-points, 432-point k-mesh for the density of states): 82 s on 16 vCPUs (AMD EPYC).", "Together these used 59 vCPU-minutes."]}}